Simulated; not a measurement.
{"formula": "SrYMg2", "space_group": "P4/mmm", "property": "orbital make-up of the electronic states", "method": {"name": "r²SCAN, with Löwdin's projections of the states", "program": "our DFT code", "known_error": "In our tests on 61 crystals, our DFT code and VASP agreed within 0.05 eV on a centre and 1 point on a share nine times in ten, but another choice of orbitals often changes a share by 10 to 60% of itself, and typically moves a centre by 0.1 eV, or by 0.3 for an early metal's d and 0.7 for a metal's p."}, "notes": ["Our DFT code projects the states on free atoms' orbitals, made orthogonal by Löwdin's method, and our own script averages over energy, so counts and shares are approximate.", "A shell's centre is the mean energy of the middle 80% of its filled states, over all its element's atoms, and its marks are the means around their 10% and 90% points. Its count includes its share of the bonds, so a formally empty shell has one too.", "Energies are from the Fermi level, and states are counted down to −17 eV. A shell may have gaps between its marks, so its centre is a mean and needn't be a level. Weight in a distant band can pull a mark far out, and the centre too.", "Densities of states are of both spins, and are converged to about 5%, except beside narrow peaks and in dips. Those at the Fermi level are averaged over about 0.1 eV, so beside a steep edge they take in its tail.", "The rest of the states lies in shells that aren't named, such as most elements' outer s, or in no orbital, as between the atoms. Most metals' empty p shells aren't projected on, so their neighbours' counts and shares take in part of that weight.", "The empty d shell of Sr is projected on for the shares, and not for the counts.", "The d shells of Sr and Y are wide enough to take in part of the neighbours' states, so their weight in the filled states and at the Fermi level can be too high."], "caution": "The crystal's structure or ground state is in some doubt; see the notes after the results.", "values": {"filled_shells": {"Y 4d": {"electrons_per_atom": 2.6, "centre_eV": -1.05, "lower_mark_eV": -2.6, "upper_mark_eV": -0.2}}, "states_at_the_fermi_level_per_eV_per_atom": 0.85, "mean_states_per_eV_per_atom_in_ranges_from_the_fermi_level": {"−1.5 to 0 eV": 0.73, "−0.3 to 0 eV": 0.82, "0 to 0.3 eV": 0.78, "0 to 1.5 eV": 0.71}, "shares_at_the_fermi_level_percent": {"Y 4d": 35, "Sr 4d": 28, "the rest": 37}, "states_at_the_fermi_level_per_eV_per_atom_of_its_element": {"Sr 4d": 0.96, "Y 4d": 1.2}}, "structure": {"cell": {"a": 3.982, "c": 8.055}, "sites": [["Sr", "1a", 0, 0, 0], ["Y", "1b", 0, 0, 0.5], ["Mg", "2h", 0.5, 0.5, 0.2844]], "relaxed_in": "r²SCAN", "starting_structure": "a calculated one from the Alexandria database"}, "ground_state": {"method": "r²SCAN", "program": "our DFT code", "energy_above_hull_meV_per_atom": 35, "magnetic_order": "ferromagnetic", "kind_of_order_is_decided_in_this_method": false}, "notes_on_the_results": {"notes": ["Within 1.5 eV of the Fermi level the density of states, per eV and atom and averaged over about 0.1 eV, is highest (1.05) at −0.65 eV. It stays above half of that from −1.08 to +0.88 eV. Within 1.5 eV of the Fermi level it is lowest (0.38) at the lower end of that range.", "The remaining notes are on the crystal's structure and ground state.", "The magnetic order is undecided, since a rougher run with opposed spins, which are slight within the atomic spheres, ended near or below parallel spins and wasn't followed up. DFT often gives a metal weak moments that the real one lacks, so this one's may not be real."]}, "run_times": {"this_property": ["Our DFT code, r²SCAN single point with density of states, 2 runs (4 atoms, 405 k-points, 2,312-point k-mesh for the density of states, spin-polarised): 16 to 18 s each on 16 vCPUs (AMD EPYC).", "Of these, the runs added for the analysis of the shells (methods run: r²SCAN) used 4.8 vCPU-minutes.", "Of these, the runs added for the analysis of the Fermi level (methods run: r²SCAN) used 4.3 vCPU-minutes.", "A calculation may also rest on runs that weren't added for it."]}}